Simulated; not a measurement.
{"formula": "Ba7Se5S", "space_group": "Cmcm", "property": "band gap", "method": {"name": "HSE06, without phonons or spin–orbit coupling", "program": "dft", "known_error": "In our tests HSE06 left no gap in two magnets that are measured to have one of about 1 eV or more."}, "notes": ["The calculation keeps the crystal's symmetry, so it could miss a gap that needs orbitals or charges to order, or atoms to pair.", "The remaining notes are on the crystal's structure and ground state.", "r²SCAN+rVV10 can give a metal moments that are too large, or that the real one lacks, and can choose the wrong order."], "caution": "The crystal's structure or ground state is in some doubt; see the notes after the results.", "structure": {"cell": {"a": 4.586, "b": 15.241, "c": 27.349}, "sites": [["Ba", "4c", 0, 0.4497, 0.25], ["Ba", "8f", 0, 0.0855, 0.6063], ["Ba", "8f", 0, 0.1852, 0.1811], ["Ba", "8f", 0, 0.3618, 0.536], ["Se", "4a", 0, 0, 0], ["Se", "8f", 0, 0.2747, 0.0756], ["Se", "8f", 0, 0.4517, 0.646], ["S", "4c", 0, 0.7951, 0.25]], "relaxed_in": "r²SCAN+rVV10", "starting_structure": "a calculated one from the Alexandria database"}, "values": {"band_gap_eV": 0.0}, "ground_state": {"method": "r²SCAN+rVV10", "program": "dft", "energy_above_hull_meV_per_atom": 83, "band_gap_eV": 0.0, "magnetic_order": "ferromagnetic", "kind_of_order_is_decided_in_this_method": false}, "notes_on_the_results": {"notes": ["Neither spin has a gap at the Fermi level in HSE06.", "The remaining notes are on the crystal's structure and ground state.", "The magnetic order is undecided, since a rougher run with opposed spins, which are slight within the atomic spheres, ended near or below parallel spins and wasn't followed up."]}, "run_times": {"this_property": ["HSE06 single point with band energies (26 atoms, 12 k-points, bands at 8 k-points, spin-polarised): 1.8 min on 32 vCPUs (Intel Xeon)."]}}